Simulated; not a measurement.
{"formula": "V2RuC", "space_group": "R-3m", "property": "plasma frequency and Fermi velocity", "method": {"name": "r²SCAN", "program": "The DFT code and BoltzTraP2 26.3.1", "known_error": "In our tests on 28 metals, its plasma frequencies missed the measured ones by 13% in the median and were mostly too high, most of all in the magnets Fe and FeSn, at 1.7 and 2.6 times the measured."}, "notes": ["BoltzTraP2 interpolated the bands from 1456 irreducible k-points. The sums over the Fermi surface are at 300 K, without spin–orbit coupling. The plasma frequency is Drude's, unscreened. All electrons are taken to have one mean free path λ, which isn't calculated. Correlations that make electrons heavier are left out."], "structure": {"cell": {"a": 2.84, "c": 19.413}, "sites": [["V", "6c", 0, 0, 0.2259], ["Ru", "3a", 0, 0, 0], ["C", "3b", 0, 0, 0.5]], "relaxed_in": "r²SCAN", "starting_structure": "a calculated one from the Alexandria database"}, "values": {"plasma_frequency_eV": 5.27, "rms_fermi_velocity_1e5_m_per_s": 4.16, "resistivity_times_mean_free_path_1e-16_ohm_m2": 8.0, "lowest_plasma_frequency_eV": 3.56, "highest_plasma_frequency_eV": 5.95, "resistivity_times_mean_free_path_along_best_axis_1e-16_ohm_m2": 6.55, "resistivity_times_mean_free_path_along_worst_axis_1e-16_ohm_m2": 14.4}, "ground_state": {"method": "r²SCAN", "program": "dft", "energy_above_hull_meV_per_atom": 50, "magnetic_order": "none"}, "notes_on_the_results": {"notes": ["The plasma frequency is 5.95 eV in the ab plane and 3.56 along c, with a root mean square of 5.27. On their own k-mesh, these sums have 0.70 states per eV and atom at the Fermi level.", "The resistivity times λ is 6.55 × 10⁻¹⁶ Ω m² in the ab plane and 14.4 along c, with a harmonic mean of 8.00."]}, "run_times": {"this_property": ["r²SCAN single point with band energies, 4 runs (4 atoms, 968 k-points): from 9 s (bands at 198 k-points) to 13 s (bands at 515 k-points) on 4 vCPUs (AMD EPYC), summing to 45 s.", "r²SCAN single point with band energies (4 atoms, 968 k-points, bands at 1,456 k-points): 10 s on 16 vCPUs (AMD EPYC).", "BoltzTraP2, band interpolation and Boltzmann transport, 3 runs (4 atoms, 5 bands): from 6 s (198 irreducible k-points) to 15 s (1,456 irreducible k-points) on 4 vCPUs (AMD EPYC), summing to 28 s.", "Together these used 7.5 vCPU-minutes."]}}